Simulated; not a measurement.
{"formula": "C6H4N3Cl", "space_group": "P-1", "property": "band gap under pressure", "method": {"name": "r²SCAN+rVV10, from cells of slightly less and more volume with the shape and atoms relaxed, at 0 K", "program": "dft", "known_error": "In our tests of r²SCAN on nine mostly stiff crystals without moments, the gap's dE/d ln V was on average 1.0 eV from the measured one and its dE/dP 7 meV per GPa, though a soft crystal's error per GPa can be many times that."}, "notes": ["Its molecules, chains or layers are only weakly bound to one another, so the modulus, and any slope per GPa, is rough.", "The remaining notes are on the crystal's structure and ground state.", "In a crystal of molecules, the gap in r²SCAN+rVV10 was typically 35 to 45% narrower than by G₀W₀ in our tests."], "caution": "Some of these results are doubtful; see the notes after them.", "values": {"gap_slope_with_pressure_meV_per_GPa": -40.3, "gap_slope_with_log_volume_eV": 0.59, "least_direct_gap_slope_with_log_volume_eV": 0.5, "hydrostatic_bulk_modulus_GPa": 14.7}, "structure": {"cell": {"a": 6.315, "b": 6.939, "c": 7.907, "alpha": 63.94, "beta": 71.03, "gamma": 70.49}, "sites": [["C", "2i", 0.0924, 0.2063, 0.2582], ["C", "2i", 0.0934, 0.7073, 0.2718], ["C", "2i", 0.1149, 0.2597, 0.7712], ["C", "2i", 0.1718, 0.7249, 0.9813], ["C", "2i", 0.2012, 0.2138, 0.0763], ["C", "2i", 0.2666, 0.7285, 0.7934], ["H", "2i", 0.1218, 0.6943, 0.4046], ["H", "2i", 0.1933, 0.1754, 0.3589], ["H", "2i", 0.3842, 0.2001, 0.0176], ["H", "2i", 0.452, 0.6976, 0.745], ["N", "2i", 0.0663, 0.2471, 0.9569], ["N", "2i", 0.1396, 0.7638, 0.6754], ["N", "2i", 0.2686, 0.6981, 0.119], ["Cl", "2i", 0.3881, 0.2349, 0.6408]], "relaxed_in": "r²SCAN+rVV10", "starting_structure": "a measured one from the Crystallography Open Database"}, "ground_state": {"method": "r²SCAN+rVV10", "program": "dft", "energy_above_hull_meV_per_atom": 349, "band_gap_eV": 2.98, "magnetic_order": "none"}, "notes_on_the_results": {"notes": ["With 2% less and more volume (steps of 0.02 in ln V), and the shape and atoms relaxed, the pressure changes by +0.32 and −0.27 GPa, which is a bulk modulus of 14.7 GPa. Each 1% of volume changes a by 0.28%, b by 0.50% and c by 0.26%, and the angles too.", "The r²SCAN+rVV10 gap changes by −12 meV when squeezed and by +12 meV when stretched, so dE/d ln V is 0.59 eV and dE/dP is −40.3 meV per GPa.", "The least direct gap changes by −10 meV when squeezed and by +10 meV when stretched, so its dE/d ln V is 0.50 eV and its dE/dP is −34.4 meV per GPa.", "A slope of under 1 eV in the volume is within the method's error, so even its sign is unsure.", "The remaining notes are on the crystal's structure and ground state.", "Another structure of this formula, in space group P2_1/c, made of separate C₆H₄N₃Cl molecules whose atoms are bonded differently, lies 42 meV per atom below the crystal."]}, "run_times": {"this_property": ["r²SCAN+rVV10 relaxation in a fixed cell, 11 runs (28 atoms, 144 k-points): from 15 s (1 step) to 53 s (8 steps) on 16 vCPUs, summing to 6.7 min.", "r²SCAN+rVV10 single point with band energies, 3 runs (28 atoms, 36 k-points): from 10 s (bands at 39 k-points) to 18 s (bands at 71 k-points) on 16 vCPUs (Intel Xeon), summing to 41 s.", "Together these used 2.0 vCPU-hours."]}}